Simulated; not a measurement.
{"material": "La₃Sn₇ on Ge(110)", "family": "metallic compounds on silicon and germanium", "design": {"semiconductor": "Ge", "face": "(110)", "contact": "La3Sn7"}, "name": "La₃Sn₇ on Ge(110)", "semiconductor": "Ge", "semiconductor_face": "(110)", "contact": "La3Sn7", "contact_structure": "relaxed from COD 1563210", "contact_space_group": "Cmmm", "spin": "none, so any magnetic order is left out", "terminating_element": null, "segregated_element": null, "method": "Periodic cells of alternating semiconductor and contact, each with two interfaces and its own orientation of the contact, which takes the strain. The learned potential PET-MAD chose each cell's endings and arrangement. Our DFT code then relaxed all but the semiconductor's middle in r²SCAN (PAW, 480 eV). A barrier joins r²SCAN's Fermi level to the bulk's HSE06 band edges through the electrostatic potential in that middle, with spin–orbit coupling in the valence edge. It and the interface energy are means of the cell's two interfaces. The interface energy is against the bulk semiconductor and the strained contact, whose strain energy is the learned potential's, at the chemical potentials given, which are in the middle of any range that is left free, and against the pure element for any added atoms. That with no reservoir has each cell at the potentials that favour it least, of those that the two crystals allow. A relaxation has settled once its forces are under 0.12 eV/Å and the next step promises under 0.03 eV, or once they are under 0.35 eV/Å and two steps have gained under 0.03 eV.", "check_against_measurements": {"summary": "This method failed its comparison with measurements on such contacts. Against published barriers of 12 compound contacts on Si and Ge, half of them sputtered nitrides and most with one reading, it was 0.30 eV off (root mean square). The difference between two contacts was 0.36 eV off, which is worse than the 0.26 eV of predicting none, and had the right sign in only 7 of 18 pairs that differ by 0.2 eV or more. Three of the nitrides, including the worst miss, had an amorphous layer at the interface, which the calculation lacks, but it fails without them too. SiGe and interface energies are unchecked. So these values are this method's, and aren't known to be a real contact's.", "properties": {}}, "known_limit": "In the comparison with measurements, six of the seven contacts on Ge whose electron barriers were calculated under 0.35 eV measure 0.49 to 0.60 eV. So a low calculated electron barrier on Ge, or a high one for holes, is probably not a real contact's.", "notes": ["every interface is clean and at 0 K; the search lets the outer 3 to 4 Å of each crystal mix, which for a reactive metal can take up most or all of the contact, as that may be only 11 Å thick", "the search is short and can miss the lowest arrangement, and the barriers have no image lowering or band bending", "the k-mesh is shifted to leave out the zone's centre, so states at a band's very edge aren't sampled; a negative barrier means that the Fermi level lies in the band, and its size is rough", "VASP supplied the band edges' small steps from the k-mesh to the true extrema, and the spin–orbit shift"], "caution": "Some of these results are doubtful; see the notes after them.", "electron_barrier_eV": 0.67, "hole_barrier_eV": -0.01, "hse06_band_gap_eV": 0.65, "interface_energy_J_per_m2": 0.14, "interface_energy_with_no_reservoir_J_per_m2": 0.91, "values_are": "means over the cells", "cells_without_a_result": 0, "barrier_standard_error_eV": 0.14, "barrier_standard_error_is": "from the 0.14 eV by which such a contact's cells usually scatter", "chemical_potentials_against_the_elements_eV": {"Ge": 0.0, "La": -1.26, "Sn": -0.54}, "cells": [{"contact_face": "(010)", "contact_strains_percent": [6.8, -0.8], "area_angstrom2": 113.9, "formula": "Ge141La28Sn45", "electron_barrier_eV": 0.67, "hole_barrier_eV": -0.01, "interface_energy_J_per_m2": 0.14, "rough_electron_barriers_at_the_semiconductors_upper_and_lower_faces_from_the_field_in_its_middle_eV": [0.6, 0.73], "depth_of_the_deepest_atom_whose_bonding_differs_from_the_bulks_angstrom": 4.0, "k_mesh": [4, 2, 1], "largest_force_eV_per_angstrom": 0.066, "relaxation_settled": true, "thickest_mixed_layer_angstrom": 2.2, "contact_atoms": 73, "contact_atoms_over_3.6_angstrom_from_the_semiconductors": 53, "structure_from_the_learned_potential": {"lattice_angstrom": [[4.013, 5.676, 0.0], [-12.04, 11.351, 0.0], [6.808, -1.891, 47.715]], "species": ["Sn", "Sn", "Sn", "Sn", "Sn", "Sn", "Sn", "Sn", "Sn", "Sn", "La", "La", "La", "La", "La", "Ge", "Ge", "Ge", "Ge", "Ge", "Ge", "Ge", "Ge", "Ge", "La", "Ge", "Ge", "La", "Ge", "Ge", "Ge", "Ge", "Ge", "Ge", "Ge", "Ge", "Ge", "Ge", "Ge", "Ge", "Ge", "Ge", "Ge", "Ge", "Ge", "Ge", "Ge", "Ge", "Ge", "Ge", "Ge", "Ge", "Ge", "Ge", "Ge", "Ge", "Ge", "Ge", "Ge", "Ge", "Ge", "Ge", "Ge", "Ge", "Ge", "Ge", "Ge", "Ge", "Ge", "Ge", "Ge", "Ge", "Ge", "Ge", "Ge", "Ge", "Ge", "Ge", "Ge", "Ge", "Ge", "Ge", "Ge", "Ge", "Ge", "Ge", "Ge", "Ge", "Ge", "Ge", "Ge", "Ge", "Ge", "Ge", "Ge", "Ge", "Ge", "Ge", "Ge", "Ge", "Ge", "Ge", "Ge", "Ge", "Ge", "Ge", "Ge", "Ge", "Ge", "Ge", "Ge", "Ge", "Ge", "Ge", "Ge", "Ge", "Ge", "Ge", "Ge", "Ge", "Ge", "Ge", "Ge", "Ge", "Ge", "Ge", "Ge", "Ge", "Ge", "Ge", "Ge", "Ge", "Ge", "Ge", "Ge", "Ge", "Ge", "Ge", "Ge", "Ge", "Ge", "Ge", "Ge", "Ge", "Ge", "Ge", "Ge", "Ge", "Ge", "Ge", "Ge", "Ge", "La", "Ge", "Ge", "Ge", "Ge", "Ge", "Ge", "La", "La", "La", "La", "La", "Sn", "Sn", "Sn", "Sn", "Sn", "Sn", "Sn", "Sn", "Sn", "Sn", "La", "La", "La", "La", "La", "Sn", "Sn", "Sn", "Sn", "Sn", "Sn", "Sn", "Sn", "Sn", "Sn", "Sn", "Sn", "Sn", "Sn", "Sn", "La", "La", "La", "La", "La", "Sn", "Sn", "Sn", "Sn", "Sn", "Sn", "Sn", "Sn", "Sn", "Sn", "La", "La", "La", "La", "La"], "cartesian_positions_angstrom": [[-7.002, 6.669, -17.559], [-2.108, 7.922, -17.593], [-1.304, 3.287, -17.59], [-7.789, 11.256, -17.441], [-8.548, 15.825, -17.37], [-1.703, 5.621, -15.774], [-2.486, 10.168, -15.575], [-8.221, 13.518, -15.521], [-7.413, 8.812, -15.52], [-0.896, 1.133, -15.479], [1.08, 4.035, -14.822], [-5.535, 11.589, -14.663], [0.279, 8.509, -14.643], [-10.189, 10.68, -14.556], [-4.276, 7.402, -14.449], [-7.104, 6.903, -13.306], [-1.614, 5.935, -13.096], [3.291, 5.31, -12.605], [0.774, 1.781, -12.63], [-5.225, 13.917, -12.494], [-4.083, 4.97, -12.414], [-7.809, 10.34, -12.316], [-1.796, 2.047, -12.295], [-3.769, 10.021, -12.275], [-8.255, 13.639, -12.221], [-1.747, 8.468, -12.158], [-5.966, 8.696, -11.905], [0.412, 4.71, -11.005], [-5.886, 12.837, -10.149], [-3.898, 5.829, -10.098], [-10.323, 12.722, -10.079], [-1.665, 6.999, -10.096], [-8.062, 11.412, -10.057], [-3.936, 11.278, -10.07], [3.783, 5.486, -10.014], [-5.987, 7.157, -9.954], [1.871, 7.109, -9.881], [-1.932, 8.462, -8.094], [-4.008, 4.317, -8.088], [-5.99, 14.173, -8.06], [1.876, 2.817, -8.027], [-8.02, 9.966, -8.04], [-0.02, 4.412, -8.08], [-3.946, 9.901, -8.025], [-1.978, 2.931, -7.978], [-8.072, 15.486, -7.998], [-6.001, 8.557, -7.977], [-6.02, 12.77, -6.02], [-2.007, 7.095, -6.02], [-6.02, 7.095, -6.02], [-10.033, 12.77, -6.02], [2.007, 7.095, -6.02], [-8.027, 11.351, -6.02], [-4.013, 5.676, -6.02], [-4.013, 11.351, -6.02], [0.0, 0.0, -6.02], [0.0, 5.676, -6.02], [-8.027, 9.932, -4.013], [-4.013, 4.257, -4.013], [-4.013, 9.932, -4.013], [-8.027, 15.608, -4.013], [0.0, 4.257, -4.013], [-6.02, 14.189, -4.013], [-2.007, 8.514, -4.013], [-6.02, 8.514, -4.013], [-10.033, 14.189, -4.013], [-2.007, 2.838, -4.013], [-6.02, 12.77, -2.007], [-2.007, 7.095, -2.007], [-6.02, 7.095, -2.007], [-10.033, 12.77, -2.007], [2.007, 7.095, -2.007], [-8.027, 11.351, -2.007], [-4.013, 5.676, -2.007], [-4.013, 11.351, -2.007], [-12.04, 11.351, -2.007], [0.0, 5.676, -2.007], [-8.027, 9.932, 0.0], [-4.013, 4.257, 0.0], [-4.013, 9.932, 0.0], [-8.027, 15.608, 0.0], [0.0, 4.257, 0.0], [-6.02, 14.189, 0.0], [-2.007, 8.514, 0.0], [-6.02, 8.514, 0.0], [-10.033, 14.189, 0.0], [-2.007, 2.838, 0.0], [-6.02, 12.77, 2.007], [-2.007, 7.095, 2.007], [-6.02, 7.095, 2.007], [-10.033, 12.77, 2.007], [2.007, 7.095, 2.007], [-8.027, 11.351, 2.007], [-4.013, 5.676, 2.007], [-4.013, 11.351, 2.007], [0.0, 0.0, 2.007], [0.0, 5.676, 2.007], [-8.027, 9.932, 4.013], [-4.013, 4.257, 4.013], [-4.013, 9.932, 4.013], [-8.027, 15.608, 4.013], [0.0, 4.257, 4.013], [-6.02, 14.189, 4.013], [-2.007, 8.514, 4.013], [-6.02, 8.514, 4.013], [-10.033, 14.189, 4.013], [-2.007, 2.838, 4.013], [-6.02, 12.77, 6.02], [-2.007, 7.095, 6.02], [-6.02, 7.095, 6.02], [-10.033, 12.77, 6.02], [2.007, 7.095, 6.02], [-8.027, 11.351, 6.02], [-4.013, 5.676, 6.02], [-4.013, 11.351, 6.02], [0.0, 0.0, 6.02], [0.0, 5.676, 6.02], [-8.034, 9.91, 8.002], [1.986, 2.861, 7.995], [-8.031, 15.599, 8.01], [-4.022, 4.256, 8.017], [-6.01, 8.522, 8.038], [-0.011, 4.274, 8.053], [-1.997, 8.489, 8.052], [-2.016, 2.833, 8.053], [-3.993, 9.945, 8.072], [-6.024, 14.159, 8.063], [-8.083, 11.358, 9.956], [-10.059, 12.8, 9.976], [3.997, 5.69, 9.985], [-4.003, 5.674, 10.016], [-6.01, 7.124, 10.071], [-1.966, 7.045, 10.059], [1.999, 7.106, 10.09], [-6.036, 12.725, 10.095], [-3.987, 11.343, 10.13], [0.041, 5.604, 10.141], [-8.089, 15.618, 11.964], [-4.013, 4.26, 12.01], [-8.321, 10.126, 12.043], [-9.968, 14.038, 12.096], [-6.102, 8.563, 12.094], [-1.978, 8.413, 12.099], [-6.127, 14.158, 12.113], [-1.979, 2.837, 12.146], [-3.931, 9.959, 12.208], [0.079, 4.212, 12.232], [-9.425, 12.164, 13.73], [-3.975, 5.798, 13.961], [-11.871, 11.406, 13.971], [-1.773, 7.154, 14.271], [2.079, 7.29, 14.295], [-6.398, 10.555, 14.337], [-5.882, 7.362, 14.345], [0.158, 5.548, 14.357], [-3.299, 10.933, 14.544], [-5.996, 13.658, 14.561], [-8.0, 14.909, 15.226], [-1.136, 9.672, 15.348], [-2.186, 4.387, 16.364], [-3.526, 8.572, 16.715], [2.273, 5.53, 16.753], [-8.91, 12.446, 16.804], [-4.075, 13.178, 16.798], [0.344, 2.611, 17.6], [-6.218, 10.481, 17.612], [-5.317, 5.748, 17.643], [-0.512, 7.167, 17.642], [-6.802, 15.176, 17.696], [-6.597, 12.778, 19.482], [-0.129, 4.824, 19.497], [-11.388, 11.728, 19.562], [-5.79, 8.229, 19.575], [-1.011, 9.284, 19.681], [-8.601, 9.948, 20.229], [-9.36, 14.526, 20.287], [1.863, 7.71, 20.208], [-2.968, 6.457, 20.177], [-3.774, 11.056, 20.207], [-6.959, 15.053, 22.52], [0.242, 2.577, 22.516], [-0.552, 7.07, 22.502], [-5.372, 5.965, 22.476], [-6.178, 10.475, 22.464], [-8.978, 12.214, 22.556], [2.256, 5.444, 22.561], [-2.589, 4.254, 22.544], [-3.367, 8.767, 22.495], [-4.176, 13.343, 22.536], [-11.382, 11.659, 24.888], [-0.145, 4.849, 24.929], [-0.969, 9.354, 24.873], [-5.778, 8.22, 24.87], [-6.566, 12.784, 24.895], [-9.375, 14.501, 24.911], [1.859, 7.698, 24.933], [-2.973, 6.516, 24.905], [-3.765, 11.055, 24.872], [-8.566, 9.946, 24.913], [-8.977, 12.231, 27.252], [2.228, 5.407, 27.261], [-2.577, 4.268, 27.319], [-3.388, 8.785, 27.254], [-4.14, 13.324, 27.247], [0.243, 2.554, 27.313], [-0.579, 7.109, 27.314], [-5.363, 5.952, 27.321], [-6.135, 10.516, 27.292], [-6.962, 15.036, 27.291], [-9.362, 14.524, 29.573], [1.818, 7.626, 29.611], [-2.973, 6.546, 29.631], [-3.738, 11.058, 29.58], [-8.547, 9.959, 29.53]]}, "structure_relaxed_in_r2scan": {"lattice_angstrom": [[4.013, 5.676, 0.0], [-12.04, 11.351, 0.0], [6.762, -1.86, 47.91]], "species": ["Sn", "Sn", "Sn", "Sn", "Sn", "Sn", "Sn", "Sn", "Sn", "Sn", "La", "La", "La", "La", "La", "Ge", "Ge", "Ge", "Ge", "Ge", "Ge", "Ge", "Ge", "Ge", "La", "Ge", "Ge", "La", "Ge", "Ge", "Ge", "Ge", "Ge", "Ge", "Ge", "Ge", "Ge", "Ge", "Ge", "Ge", "Ge", "Ge", "Ge", "Ge", "Ge", "Ge", "Ge", "Ge", "Ge", "Ge", "Ge", "Ge", "Ge", "Ge", "Ge", "Ge", "Ge", "Ge", "Ge", "Ge", "Ge", "Ge", "Ge", "Ge", "Ge", "Ge", "Ge", "Ge", "Ge", "Ge", "Ge", "Ge", "Ge", "Ge", "Ge", "Ge", "Ge", "Ge", "Ge", "Ge", "Ge", "Ge", "Ge", "Ge", "Ge", "Ge", "Ge", "Ge", "Ge", "Ge", "Ge", "Ge", "Ge", "Ge", "Ge", "Ge", "Ge", "Ge", "Ge", "Ge", "Ge", "Ge", "Ge", "Ge", "Ge", "Ge", "Ge", "Ge", "Ge", "Ge", "Ge", "Ge", "Ge", "Ge", "Ge", "Ge", "Ge", "Ge", "Ge", "Ge", "Ge", "Ge", "Ge", "Ge", "Ge", "Ge", "Ge", "Ge", "Ge", "Ge", "Ge", "Ge", "Ge", "Ge", "Ge", "Ge", "Ge", "Ge", "Ge", "Ge", "Ge", "Ge", "Ge", "Ge", "Ge", "Ge", "Ge", "Ge", "Ge", "Ge", "Ge", "Ge", "La", "Ge", "Ge", "Ge", "Ge", "Ge", "Ge", "La", "La", "La", "La", "La", "Sn", "Sn", "Sn", "Sn", "Sn", "Sn", "Sn", "Sn", "Sn", "Sn", "La", "La", "La", "La", "La", "Sn", "Sn", "Sn", "Sn", "Sn", "Sn", "Sn", "Sn", "Sn", "Sn", "Sn", "Sn", "Sn", "Sn", "Sn", "La", "La", "La", "La", "La", "Sn", "Sn", "Sn", "Sn", "Sn", "Sn", "Sn", "Sn", "Sn", "Sn", "La", "La", "La", "La", "La"], "cartesian_positions_angstrom": [[-6.931, 6.646, -17.554], [-2.103, 7.86, -17.606], [-1.29, 3.23, -17.631], [-7.735, 11.234, -17.426], [-8.484, 15.788, -17.444], [-1.643, 5.58, -15.761], [-2.439, 10.103, -15.607], [-8.174, 13.508, -15.526], [-7.349, 8.834, -15.554], [-0.858, 1.074, -15.523], [1.13, 3.962, -14.822], [-5.413, 11.627, -14.672], [0.299, 8.415, -14.646], [-10.114, 10.639, -14.577], [-4.314, 7.372, -14.52], [-7.028, 6.926, -13.217], [-1.699, 5.844, -13.087], [3.288, 5.347, -12.615], [0.865, 1.688, -12.668], [-5.192, 13.913, -12.47], [-4.314, 5.032, -12.404], [-7.783, 10.355, -12.295], [-1.693, 2.145, -12.305], [-3.737, 10.015, -12.253], [-8.227, 13.661, -12.206], [-1.746, 8.442, -12.078], [-5.926, 8.751, -11.842], [0.368, 4.702, -10.998], [-5.888, 12.828, -10.124], [-3.939, 5.81, -10.055], [-10.292, 12.695, -10.065], [-1.684, 6.948, -10.021], [-8.057, 11.402, -10.046], [-3.954, 11.267, -10.067], [3.802, 5.505, -10.002], [-6.004, 7.164, -9.938], [1.888, 7.149, -9.931], [-1.957, 8.46, -8.071], [-4.025, 4.295, -8.061], [-6.001, 14.18, -8.052], [1.861, 2.827, -8.018], [-8.026, 9.964, -8.022], [-0.035, 4.435, -8.089], [-3.963, 9.904, -8.019], [-1.98, 2.926, -7.98], [-8.086, 15.489, -7.994], [-6.015, 8.556, -7.964], [-6.02, 12.77, -6.02], [-2.007, 7.095, -6.02], [-6.02, 7.095, -6.02], [-10.033, 12.77, -6.02], [2.007, 7.095, -6.02], [-8.027, 11.351, -6.02], [-4.013, 5.676, -6.02], [-4.013, 11.351, -6.02], [0.0, 0.0, -6.02], [0.0, 5.676, -6.02], [-8.027, 9.932, -4.013], [-4.013, 4.257, -4.013], [-4.013, 9.932, -4.013], [-8.027, 15.608, -4.013], [0.0, 4.257, -4.013], [-6.02, 14.189, -4.013], [-2.007, 8.514, -4.013], [-6.02, 8.514, -4.013], [-10.033, 14.189, -4.013], [-2.007, 2.838, -4.013], [-6.02, 12.77, -2.007], [-2.007, 7.095, -2.007], [-6.02, 7.095, -2.007], [-10.033, 12.77, -2.007], [2.007, 7.095, -2.007], [-8.027, 11.351, -2.007], [-4.013, 5.676, -2.007], [-4.013, 11.351, -2.007], [-12.04, 11.351, -2.007], [0.0, 5.676, -2.007], [-8.027, 9.932, 0.0], [-4.013, 4.257, 0.0], [-4.013, 9.932, 0.0], [-8.027, 15.608, 0.0], [0.0, 4.257, 0.0], [-6.02, 14.189, 0.0], [-2.007, 8.514, 0.0], [-6.02, 8.514, 0.0], [-10.033, 14.189, 0.0], [-2.007, 2.838, 0.0], [-6.02, 12.77, 2.007], [-2.007, 7.095, 2.007], [-6.02, 7.095, 2.007], [-10.033, 12.77, 2.007], [2.007, 7.095, 2.007], [-8.027, 11.351, 2.007], [-4.013, 5.676, 2.007], [-4.013, 11.351, 2.007], [0.0, 0.0, 2.007], [0.0, 5.676, 2.007], [-8.027, 9.932, 4.013], [-4.013, 4.257, 4.013], [-4.013, 9.932, 4.013], [-8.027, 15.608, 4.013], [0.0, 4.257, 4.013], [-6.02, 14.189, 4.013], [-2.007, 8.514, 4.013], [-6.02, 8.514, 4.013], [-10.033, 14.189, 4.013], [-2.007, 2.838, 4.013], [-6.02, 12.77, 6.02], [-2.007, 7.095, 6.02], [-6.02, 7.095, 6.02], [-10.033, 12.77, 6.02], [2.007, 7.095, 6.02], [-8.027, 11.351, 6.02], [-4.013, 5.676, 6.02], [-4.013, 11.351, 6.02], [0.0, 0.0, 6.02], [0.0, 5.676, 6.02], [-8.03, 9.911, 7.983], [1.98, 2.867, 7.984], [-8.037, 15.609, 8.008], [-4.028, 4.259, 8.004], [-6.007, 8.529, 8.025], [-0.016, 4.277, 8.042], [-1.996, 8.485, 8.043], [-2.021, 2.838, 8.042], [-3.986, 9.942, 8.059], [-6.028, 14.179, 8.034], [-8.065, 11.382, 9.906], [-10.053, 12.806, 9.957], [3.996, 5.698, 9.981], [-4.009, 5.674, 10.001], [-6.016, 7.14, 10.05], [-1.969, 7.043, 10.048], [1.988, 7.106, 10.063], [-6.029, 12.74, 10.036], [-3.991, 11.36, 10.094], [0.041, 5.597, 10.127], [-8.095, 15.616, 11.952], [-4.015, 4.265, 11.996], [-8.321, 10.137, 11.965], [-9.969, 14.022, 12.086], [-6.102, 8.601, 12.064], [-1.999, 8.41, 12.084], [-6.117, 14.187, 12.022], [-1.986, 2.816, 12.12], [-3.931, 9.975, 12.156], [0.067, 4.191, 12.208], [-9.393, 12.115, 13.656], [-3.983, 5.889, 13.868], [-11.861, 11.38, 13.962], [-1.772, 7.157, 14.237], [2.048, 7.278, 14.284], [-6.432, 10.652, 14.296], [-5.908, 7.428, 14.303], [0.127, 5.508, 14.335], [-3.324, 10.969, 14.482], [-5.811, 13.775, 14.464], [-7.923, 14.838, 15.195], [-1.146, 9.763, 15.255], [-2.268, 4.346, 16.379], [-3.5, 8.607, 16.654], [2.267, 5.457, 16.709], [-8.959, 12.358, 16.764], [-4.085, 13.146, 16.773], [0.322, 2.576, 17.528], [-6.246, 10.471, 17.592], [-5.318, 5.772, 17.616], [-0.52, 7.131, 17.568], [-6.799, 15.127, 17.69], [-6.59, 12.751, 19.518], [-0.169, 4.795, 19.426], [-11.414, 11.681, 19.519], [-5.763, 8.213, 19.506], [-0.977, 9.283, 19.605], [-8.58, 9.923, 20.199], [-9.388, 14.478, 20.219], [1.852, 7.684, 20.172], [-2.955, 6.48, 20.151], [-3.756, 11.036, 20.175], [-6.959, 15.046, 22.532], [0.245, 2.54, 22.52], [-0.548, 7.07, 22.524], [-5.352, 5.942, 22.512], [-6.168, 10.486, 22.504], [-8.998, 12.19, 22.55], [2.216, 5.393, 22.54], [-2.571, 4.248, 22.538], [-3.356, 8.773, 22.521], [-4.141, 13.337, 22.539], [-11.369, 11.644, 24.941], [-0.137, 4.836, 24.954], [-0.955, 9.343, 24.962], [-5.758, 8.21, 24.92], [-6.553, 12.784, 24.956], [-9.362, 14.479, 24.959], [1.882, 7.677, 24.954], [-2.965, 6.512, 24.954], [-3.751, 11.056, 24.939], [-8.539, 9.944, 24.958], [-9.006, 12.2, 27.373], [2.213, 5.395, 27.367], [-2.592, 4.242, 27.402], [-3.366, 8.788, 27.376], [-4.184, 13.316, 27.354], [0.242, 2.551, 27.395], [-0.557, 7.088, 27.404], [-5.357, 5.941, 27.405], [-6.14, 10.529, 27.386], [-6.965, 15.04, 27.385], [-9.375, 14.49, 29.723], [1.827, 7.648, 29.77], [-2.969, 6.519, 29.771], [-3.727, 11.066, 29.731], [-8.566, 9.917, 29.7]]}}], "notes_on_the_results": {"notes": ["at hole barriers under 0.02 eV the Fermi level is inside r²SCAN's own valence band, whose holes may hold the barrier up", "in its cell the two crystals have mixed, so the interface isn't abrupt: the barrier there is that of the mixed layer found, and not of the contact's own crystal and face, and the interface energy includes the heat of that reaction, as far as this thin cell and short search let it go", "the search could add or remove atoms at the chemical potentials given, as if from a reservoir, and the interface energy includes what that gained; had the two crystals been their only source, with pure elements left over, the same cells would give 0.91 J/m², or less if those elements reacted in turn"]}, "run_times": ["structure search with the learned potential PET-MAD (214 atoms): 997 s on 16 vCPUs (AMD EPYC).", "r²SCAN relaxation in our DFT code (214 atoms): 412 s on 60 vCPUs (AMD EPYC).", "r²SCAN single point in our DFT code (214 atoms): 960 s on 60 vCPUs (AMD EPYC)."]}